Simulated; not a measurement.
{"formula": "CaAg2Au", "space_group": "P2_1/c", "property": "plasma frequency and Fermi velocity", "method": {"name": "r²SCAN", "program": "The DFT code and BoltzTraP2 26.3.1", "known_error": "In our tests on 28 metals, its plasma frequencies missed the measured ones by 13% in the median and were mostly too high, most of all in the magnets Fe and FeSn, at 1.7 and 2.6 times the measured."}, "notes": ["BoltzTraP2 interpolated the bands from 1293 irreducible k-points. The sums over the Fermi surface are at 300 K, without spin–orbit coupling. The plasma frequency is Drude's, unscreened. All electrons are taken to have one mean free path λ, which isn't calculated. Correlations that make electrons heavier are left out."], "structure": {"cell": {"a": 5.343, "b": 8.486, "c": 8.899, "beta": 123.26}, "sites": [["Ca", "4e", 0.1387, 0.0755, 0.2477], ["Ag", "4e", 0.2682, 0.0813, 0.6548], ["Ag", "4e", 0.4199, 0.1492, 0.023], ["Au", "4e", 0.2122, 0.7474, 0.6101]], "relaxed_in": "r²SCAN", "starting_structure": "a calculated one from the Alexandria database"}, "values": {"plasma_frequency_eV": 4.04, "rms_fermi_velocity_1e5_m_per_s": 6.47, "resistivity_times_mean_free_path_1e-16_ohm_m2": 20.4, "lowest_plasma_frequency_eV": 3.46, "highest_plasma_frequency_eV": 4.75, "resistivity_times_mean_free_path_along_best_axis_1e-16_ohm_m2": 14.9, "resistivity_times_mean_free_path_along_worst_axis_1e-16_ohm_m2": 27.5}, "ground_state": {"method": "r²SCAN", "program": "dft", "energy_above_hull_meV_per_atom": 43, "magnetic_order": "none"}, "notes_on_the_results": {"notes": ["The plasma frequency is 4.75 eV normal to the bc plane, 3.80 along b and 3.46 along c, with a root mean square of 4.04. On their own k-mesh, these sums have 0.32 states per eV and atom at the Fermi level.", "The resistivity times λ is 14.9 × 10⁻¹⁶ Ω m² at 4° from the normal to the bc plane, 22.9 along b and 27.5 at 4° from c, with a harmonic mean of 20.4."]}, "run_times": {"this_property": ["r²SCAN single point with band energies, 9 runs (16 atoms, 144 k-points): from 42 s (bands at 72 k-points) to 1.8 min (bands at 320 k-points) on 16 vCPUs (Intel Xeon), summing to 9.7 min.", "BoltzTraP2, band interpolation and Boltzmann transport, 4 runs (16 atoms): from 5 s (6 bands, 72 irreducible k-points) to 12 s (8 bands, 1,293 irreducible k-points) on 4 vCPUs (AMD EPYC), summing to 27 s.", "Together these used 2.6 vCPU-hours."]}}